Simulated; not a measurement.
{"formula": "Pd15Cu4Au", "space_group": "P4/mmm", "property": "Bader charges", "method": {"name": "r²SCAN, with Bader's analysis of the density", "program": "our DFT code", "known_error": "In our tests on over 100 crystals, our DFT code's and VASP's mean charges of an element differed by 0.01 e in the median, and by about 0.3 e at most, in perchlorates, where our DFT code's match a calculation with all the electrons."}, "notes": ["Sites are numbered by element in the order of the structure's list, and are given only where an element's atoms differ by 0.05 e or more.", "A Bader charge is not an oxidation state: in a salt it's usually smaller, and in an alloy it also counts how the atoms share the space.", "Our own script averages the atoms' charges, and gives any maximum of the density on a bond between two like atoms of a non-metal or metalloid to those atoms.", "Electrons between the atoms, as in an electride, count as an atom's unless the density has a maximum there.", "The values leave out spin–orbit coupling."], "values": {"mean_charges_e": {"Pd": -0.07, "Cu": 0.31, "Au": -0.16}, "charges_of_unlike_sites_e": {"Pd1": 0.03, "Pd2": -0.11, "Pd3": -0.09, "Pd4": -0.1, "Pd5": -0.03, "Pd6": -0.1}, "mean_basin_volumes_Å3": {"Pd": 15.1, "Cu": 11.1, "Au": 17.0}}, "structure": {"cell": {"a": 3.871, "c": 19.24}, "sites": [["Pd", "1a", 0, 0, 0], ["Pd", "2e", 0, 0.5, 0.5], ["Pd", "2g", 0, 0, 0.2053], ["Pd", "2g", 0, 0, 0.4015], ["Pd", "4i", 0, 0.5, 0.1068], ["Pd", "4i", 0, 0.5, 0.3033], ["Cu", "2h", 0.5, 0.5, 0.2048], ["Cu", "2h", 0.5, 0.5, 0.4017], ["Au", "1c", 0.5, 0.5, 0]], "relaxed_in": "r²SCAN", "starting_structure": "a calculated one from the Alexandria database"}, "ground_state": {"method": "r²SCAN", "program": "our DFT code", "energy_above_hull_meV_per_atom": 1, "magnetic_order": "none"}, "run_times": {"this_property": ["Our DFT code, r²SCAN single point with Bader charges (20 atoms, 864 k-points): 58 s on 16 vCPUs (Intel Xeon)."]}}